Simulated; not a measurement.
{"formula": "La2Pd4AgP3", "space_group": "P-4m2", "property": "Bader charges", "method": {"name": "r²SCAN, with Bader's analysis of the density", "program": "our DFT code", "known_error": "In our tests on over 100 crystals, our DFT code's and VASP's mean charges of an element differed by 0.01 e in the median, and by about 0.3 e at most, in perchlorates, where our DFT code's match a calculation with all the electrons."}, "notes": ["Sites are numbered by element in the order of the structure's list, and are given only where an element's atoms differ by 0.05 e or more.", "A Bader charge is not an oxidation state: in a salt it's usually smaller, and in an alloy it also counts how the atoms share the space.", "Our own script averages the atoms' charges, and gives any maximum of the density on a bond between two like atoms of a non-metal or metalloid to those atoms.", "Electrons between the atoms, as in an electride, count as an atom's unless the density has a maximum there."], "structure": {"cell": {"a": 4.272, "c": 10.188}, "sites": [["La", "2g", 0, 0.5, 0.2425], ["Pd", "1a", 0, 0, 0], ["Pd", "1b", 0.5, 0.5, 0], ["Pd", "2g", 0, 0.5, 0.6428], ["Ag", "1c", 0.5, 0.5, 0.5], ["P", "1d", 0, 0, 0.5], ["P", "2g", 0, 0.5, 0.872]], "relaxed_in": "r²SCAN", "starting_structure": "a calculated one from the Alexandria database"}, "values": {"mean_charges_e": {"La": 1.66, "Pd": -0.38, "Ag": -0.06, "P": -0.59}, "charges_of_unlike_sites_e": {"Pd1": -0.29, "Pd2": -0.28, "Pd3": -0.47, "P1": -0.64, "P2": -0.56}, "mean_basin_volumes_Å3": {"La": 20.9, "Pd": 18.0, "Ag": 17.5, "P": 18.2}}, "ground_state": {"method": "r²SCAN", "program": "our DFT code", "energy_above_hull_meV_per_atom": 141, "magnetic_order": "none"}, "run_times": {"this_property": ["Our DFT code, r²SCAN single point with Bader charges (10 atoms, 486 k-points): 49 s on 4 vCPUs (Intel Xeon)."]}}